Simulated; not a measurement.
{"formula": "SeI2", "space_group": "Fd-3m", "property": "refractive index and optical absorption", "method": {"name": "r²SCAN+rVV10 by independent particles, moved to HSE06's gap, without excitons, local fields, phonons or spin–orbit coupling", "program": "dft", "known_error": "In our tests on 54 crystals with direct gaps over 1.2 eV, it missed the refractive index measured below the gap by 3% on average, while Abbe numbers were about a quarter too high, and absorption near the edge was often only half the measured."}, "notes": ["If p, d or f levels of I form a band edge, spin–orbit coupling mixes them, which can brighten a weak or forbidden transition, though not one that parity forbids."], "caution": "Some of these results are doubtful; see the notes after them.", "values": {"refractive_index_at_long_wavelengths": 2.28, "electronic_permittivity": 5.2, "refractive_index_at_589_nm": 3.09, "abbe_number": null, "onset_of_direct_absorption_at_1_per_μm_eV": 1.71, "onset_above_band_gap_eV": 1.23, "onset_of_direct_absorption_at_10_per_μm_eV": 1.87, "direct_absorption_at_589_nm_per_μm": 23, "efficiency_of_an_ideal_solar_cell_0.5_μm_thick_by_direct_absorption_percent": 4.0}, "structure": {"origin_choice": 2, "cell": {"a": 12.697}, "sites": [["Se", "8a", 0.125, 0.125, 0.125], ["I", "16c", 0, 0, 0]], "relaxed_in": "r²SCAN+rVV10", "starting_structure": "a calculated one from the Open Quantum Materials Database"}, "ground_state": {"method": "r²SCAN+rVV10", "program": "dft", "energy_above_hull_meV_per_atom": 163, "magnetic_order": "none"}, "notes_on_the_results": {"notes": ["Every transition is moved up by 0.58 eV, which makes the least direct gap 1.68 eV, as in HSE06. The band gap in HSE06 is 0.47 eV, and without phonons nothing is absorbed between the two.", "The transition across r²SCAN+rVV10's least direct gap, at Γ, is forbidden or nearly so: its Kane energy 2|p|²/m is under 0.01 eV. The first transition at that point whose mean Kane energy is 1 eV or more lies 0.32 eV higher.", "Up to 9 eV, the mean ε₂, smoothed by 0.1 eV, has peaks of 10 at 2.6 eV, 5.3 at 3.6 eV and 2.2 at 5.9 eV.", "Light of 589 nm lies above the direct gap, so the index there is the real part of a complex one, which we haven't tested and which can change fast with the wavelength. The index doesn't rise from 656 nm to 486, where it is 3.23 and 2.97, so it has no Abbe number.", "Sunlight (AM1.5G) offers 66.8 mA/cm² above the band gap of 0.47 eV, of which a film 500 nm thick on a mirror, with no reflection at its front, absorbs 22.4 by direct transitions. With only the radiative loss of a perfect absorber with that gap, a film's efficiency would be 4.0%. With so indirect a gap a real film also absorbs with a phonon's help, as silicon does, and could be far more efficient.", "Spin–orbit coupling, which is left out, narrows the least direct gap by 0.07 eV, and may move the onsets by as much.", "The onsets share the error of HSE06's gap. In our tests on 27 semiconductors to which it gave under 1 eV, HSE06 missed the measured gap by 0.2 eV on average.", "The remaining notes are on the crystal's structure and ground state.", "Another structure of this formula, one from the Materials Project in space group P4_2/mnm, whose strongest bonds, judged by their lengths, form chains, lies 33 meV per atom below the crystal.", "In r²SCAN+rVV10, a gap as narrow as this crystal's is often half the real one, or less."]}, "run_times": {"this_property": ["HSE06 single point with band energies, 2 runs (6 atoms, 3×3×3 k-mesh): 13 s (bands at 1 k-point) and 28 s (bands at 3 k-points) on 16 vCPUs (Intel Xeon).", "r²SCAN+rVV10 single point with independent-particle optics (6 atoms, 4×4×4 k-mesh, 129 bands, k·p interpolation between the k-points): 60 s on 4 vCPUs (Intel Xeon).", "r²SCAN+rVV10 single point with independent-particle optics (6 atoms, 4×4×4 k-mesh, 1 k-point for the optics, 17 empty bands): 34 s on 4 vCPUs (Intel Xeon).", "Together these used 17 vCPU-minutes."]}}